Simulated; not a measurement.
{"formula": "Mn4SiO4(TeO3)Cl2", "space_group": "P2_1/m", "property": "magnetic ground state among collinear orders", "method": {"name": "r²SCAN+U+rVV10 (U = 1.7 eV on Mn)", "program": "dft", "known_error": "On oxides and halides with a U in our tests, it told rightly whether a magnet has a net moment or is an antiferromagnet in 158 of 184, missed measured ordered moments by 0.3 μB on average, and gave an order to 10 of 11 that really have none. Its competing phases and elements may have used one too. Put on one zero, their energies agreed within 0.13 meV per atom in nine of ten, but about one magnetic run in fifty ended in another state."}, "notes": ["The moments are spins alone, and a site's is that within a sphere whose radius is about 0.4 of its atom's shortest bond.", "A label such as Mn1 counts that element's sites, in the structure's order.", "The values with spin–orbit coupling rest on a further run, with no atom moved and the spins started along c. All the others leave it out.", "In our tests on oxides of divalent Mn or Ni, the gap in r²SCAN with a U was mostly too narrow, by up to 1.8 eV."], "caution": "Some of these results are doubtful; see the notes after them.", "values": {"magnetic_order": "antiferromagnetic", "kind_of_order_is_decided_in_this_method": true, "net_moment_μB_per_formula_unit": 0.0, "site_moments_μB": {"Mn1": [4.11, -4.11], "Mn2": [4.24, -4.24], "Mn3": [4.09, -4.09], "O3": [0.04, -0.04], "Cl1": [0.04, -0.04], "Cl2": [0.03, -0.03]}, "with_spin_orbit": {"sizes_of_spin_moments_μB": {"Mn": {"from": 4.08, "to": 4.24}}}, "without_it_on_the_same_k_points": {"sizes_of_spin_moments_μB": {"Mn": {"from": 4.08, "to": 4.24}}}, "list_of_orders": [{"order": "the ground state's order (spins opposed in all of the Mn2–Mn3 pairs at 3.17 Å, all at 3.27 Å, half of the Mn1–Mn1 pairs at 5.41 Å and none at 5.50 Å)", "energy_meV_per_magnetic_atom": -23}, {"order": "spins opposed in half of the Mn2–Mn3 pairs at 3.17 Å, half at 3.27 Å, all of the Mn1–Mn1 pairs at 5.41 Å and none at 5.50 Å", "energy_meV_per_magnetic_atom": -21}, {"order": "spins opposed in half of the Mn2–Mn3 pairs at 3.17 Å, half at 3.27 Å, none of the Mn1–Mn1 pairs at 5.41 Å and none at 5.50 Å", "energy_meV_per_magnetic_atom": -20}, {"order": "spins opposed in none of the Mn2–Mn3 pairs at 3.17 Å, all at 3.27 Å, all of the Mn1–Mn1 pairs at 5.41 Å and all at 5.50 Å", "energy_meV_per_magnetic_atom": -10.8}, {"order": "parallel spins", "energy_meV_per_magnetic_atom": 0}]}, "structure": {"cell": {"a": 5.489, "b": 6.384, "c": 12.568, "beta": 94.25}, "sites": [["Mn", "2e", 0.0122, 0.25, 0.3313], ["Mn", "2e", 0.1446, 0.25, 0.8321], ["Mn", "4f", 0.3627, 0.0066, 0.1426], ["Si", "2e", 0.8456, 0.25, 0.0614], ["O", "2e", 0.1277, 0.25, 0.1121], ["O", "2e", 0.4844, 0.25, 0.7526], ["O", "2e", 0.8364, 0.25, 0.9302], ["O", "4f", 0.1065, 0.5446, 0.2807], ["O", "4f", 0.2895, 0.5357, 0.9036], ["Te", "2e", 0.7036, 0.25, 0.6414], ["Cl", "2e", 0.1478, 0.25, 0.5175], ["Cl", "2e", 0.5711, 0.25, 0.3254]], "relaxed_in": "r²SCAN+U+rVV10 (U = 1.7 eV on Mn)", "starting_structure": "a measured one from the Crystallography Open Database"}, "ground_state": {"method": "r²SCAN+U+rVV10", "program": "dft", "energy_above_hull_meV_per_atom": 0}, "notes_on_the_results": {"notes": ["By their coarse meshes of k-points, the list's energies can be several meV off.", "Spins are opposed in all of the Mn3–Mn3 pairs at 3.11 Å and in all of the Mn2–Mn3 pairs at 3.16 Å. The pairs that Cl bridges at over 140° are Mn–Cl–Mn at 5.49 Å (177°), all parallel.", "This is the lowest state found from 59 collinear starts. The list's distances and energies, per Mn, are from rougher runs with fewer k-points, on the structure relaxed from parallel spins. With the two compared states relaxed and with the full k-points, this state lies 25 meV per Mn below parallel spins. The list leaves out further states, from −16.9 up.", "In its magnetic order, a distortion shifts atoms by up to 0.01 Å, which is averaged out in the structure that is given."]}}